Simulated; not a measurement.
{"formula": "Ag2InGaTe2Se2", "space_group": "C2", "property": "orbital make-up of the electronic states", "method": {"name": "r²SCAN+rVV10, with Löwdin's projections of the states", "program": "our DFT code", "known_error": "In our tests on 61 crystals, our DFT code and VASP agreed within 0.05 eV on a centre and 1 point on a share nine times in ten, but another choice of orbitals often changes a share by 10 to 60% of itself, and typically moves a centre by 0.1 eV, or by 0.3 for an early metal's d and 0.7 for a metal's p."}, "notes": ["Our DFT code projects the states on free atoms' orbitals, made orthogonal by Löwdin's method, and our own script averages over energy, so counts and shares are approximate.", "A shell's centre is the mean energy of the middle 80% of its filled states, over all its element's atoms, and its marks are the means around their 10% and 90% points. Its count includes its share of the bonds, so a formally empty shell has one too.", "The shares of the highest filled and the lowest empty state are means over any states that are degenerate with them. Those within 0.3 eV can differ, since a flatter band nearby can outweigh that state.", "These states are calculated without spin–orbit coupling, which would split In 5p, Se 4p and Te 5p.", "The remaining notes are on the crystal's structure and ground state.", "r²SCAN+rVV10 puts Cu's and Ag's filled d levels too high, so such a compound's gap is typically 0.6 to 1.1 eV too narrow, and can close.", "With spin–orbit coupling a gap in r²SCAN+rVV10 is usually too narrow, so it needn't be nearer the real one than the gap without."], "caution": "Some of these results are doubtful; see the notes after them.", "structure": {"cell": {"a": 8.83, "b": 11.851, "c": 6.151, "beta": 134.28}, "sites": [["Ag", "2a", 0, 0, 0], ["Ag", "2b", 0, 0.7795, 0.5], ["In", "2a", 0, 0.5123, 0], ["Ga", "2b", 0, 0.2735, 0.5], ["Te", "4c", 0.2356, 0.1477, 0.4864], ["Se", "4c", 0.225, 0.3864, 0.9617]], "relaxed_in": "r²SCAN+rVV10", "starting_structure": "a calculated one from the Materials Project"}, "values": {"filled_shells": {"Ag 4d": {"electrons_per_atom": 9.9, "centre_eV": -3.55, "lower_mark_eV": -4.3, "upper_mark_eV": -1.8}, "In 5s": {"electrons_per_atom": 1.1, "centre_eV": -6.16, "lower_mark_eV": -11.8, "upper_mark_eV": -3.2}, "In 5p": {"electrons_per_atom": 1.6, "centre_eV": null, "lower_mark_eV": null, "upper_mark_eV": -1.4}, "Ga 4s": {"electrons_per_atom": 1.1, "centre_eV": -7.33, "lower_mark_eV": -12.9, "upper_mark_eV": -4.1}, "Ga 4p": {"electrons_per_atom": 1.8, "centre_eV": null, "lower_mark_eV": null, "upper_mark_eV": -1.7}, "Te 5s": {"electrons_per_atom": 1.7, "centre_eV": -11.16, "lower_mark_eV": -11.6, "upper_mark_eV": -7.2}, "Te 5p": {"electrons_per_atom": 4.4, "centre_eV": -2.52, "lower_mark_eV": -5.2, "upper_mark_eV": -0.5}, "Se 4p": {"electrons_per_atom": 4.6, "centre_eV": -2.97, "lower_mark_eV": -5.5, "upper_mark_eV": -0.8}}, "shares_within_0.3_eV_of_the_valence_band_top_percent": {"Te 5p": 43, "Se 4p": 33, "Ag 4d": 19, "In 5p": 1, "Ga 4p": 1, "Te 5s": 1, "the rest": 3}, "shares_within_0.3_eV_of_the_conduction_band_bottom_percent": {"In 5s": 15, "Se 4p": 11, "Ga 4s": 11, "Te 5p": 9, "Te 5s": 8, "In 5p": 2, "Ag 4d": 2, "Ga 4p": 2, "the rest": 40}, "shares_of_the_highest_filled_state_percent": {"Se 4p": 44, "Te 5p": 34, "Ag 4d": 18, "the rest": 3}, "shares_of_the_lowest_empty_state_percent": {"In 5s": 16, "Ga 4s": 12, "Te 5s": 10, "Se 4p": 6, "Te 5p": 5, "In 5p": 2, "Ga 4p": 1, "the rest": 46}}, "ground_state": {"method": "r²SCAN+rVV10", "program": "our DFT code", "energy_above_hull_meV_per_atom": 24, "magnetic_order": "none"}, "notes_on_the_results": {"notes": ["Part of In 5p lies far down, among the s bands, which pull its lower mark down to −12.5 eV, and can pull its centre too, which comes out at −4.84 eV, so neither is given as a value.", "Part of Ga 4p lies far down, among the s bands, which pull its lower mark down to −12.5 eV, and can pull its centre too, which comes out at −5.29 eV, so neither is given as a value.", "Energies are from the valence-band top, and states are counted down to −12 eV, or −17 for In 5s, In 5p, Ga 4s, Ga 4p, Te 5s, Te 5p and Se 4p. A shell may have gaps between its marks, so its centre is a mean and needn't be a level. Weight in a distant band can pull a mark far out, and the centre too.", "At the conduction-band bottom the band is so light that few k-points lie near it, so the shares within 0.3 eV of it may be off by 10 points.", "The rest of the states lies in shells that aren't named, such as most elements' outer s, or in no orbital, as between the atoms. At the conduction-band bottom it is so large that the named shells are a poor description. Most metals' empty p shells aren't projected on, so their neighbours' counts and shares take in part of that weight."]}, "run_times": {"this_property": ["Our DFT code, r²SCAN+rVV10 single point with density of states (8 atoms, 6×6×6 k-mesh, 10×10×10 k-mesh for the density of states): 66 s on 16 vCPUs (AMD EPYC)."]}}